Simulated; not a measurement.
{"formula": "Ti(SeO3)2", "space_group": "P2_1/c", "property": "relaxed structure and formation energy", "method": {"name": "r²SCAN", "program": "dft", "known_error": "On oxides and halides in our tests, it missed measured formation enthalpies by 0.07 eV per atom and volumes by 1% on average. Its competing phases and elements may have used one too. Put on one zero, their energies agreed within 0.13 meV per atom in nine of ten, but about one magnetic run in fifty ended in another state."}, "notes": ["A learned potential took the relaxation's first steps, and DFT finished it. No distortion of lower symmetry was looked for, except any that an order of spins or orbitals brings, so the crystal may be unstable against one.", "The hull is built from a list of measured and predicted phases of these elements, in the same method. Most of those were relaxed by a learned potential and then loosely by DFT, which in a few left the potential's cell as it was.", "In our tests the cohesive energies of 22 transition metals missed by 0.4 eV per atom on average, and a compound carries its elements' errors in proportion.", "A label such as O1 counts that element's sites, in the structure's order.", "Our list of phases has no other structure of this formula, so none was compared.", "The gap in r²SCAN is typically 20 to 30% too narrow, by our tests."], "values": {"formation_energy_eV_per_atom": -1.634, "energy_above_hull_meV_per_atom": 0, "cohesive_energy_eV_per_atom": 4.61, "band_gap_eV": 2.93, "gap_is_direct": false, "least_direct_gap_eV": 2.95, "density_g_per_cm3": 3.94, "volume_Å3_per_atom": 14.13, "magnetic_order": "none", "dimensions_of_bonding": 3, "is_polar": false, "nearest_neighbours_Å": {"Se–O": 1.69, "Ti–O": 1.92}, "neighbours": {"Ti": "6 O (2 at 1.92 and 4 at 1.97 Å) [TiO₆ octahedron, angles 86 to 94°]", "Se": "3 O (1 at 1.69, 1 at 1.70 and 1 at 1.71 Å) [SeO₃ trigonal pyramid]", "O1": "1 Se at 1.69 Å and 1 Ti at 1.97 Å (Se–O–Ti 143°)", "O2": "1 Se at 1.71 Å and 1 Ti at 1.92 Å (Se–O–Ti 144°)", "O3": "1 Se at 1.70 Å and 1 Ti at 1.97 Å (Se–O–Ti 125°)"}, "lowest_mixture_of_other_formulas": [{"formula": "SeO2", "space_group": "P4_2/mbc", "share_of_atoms": 0.667, "formation_energy_eV_per_atom": -0.705, "structure_is_from": "the Materials Project"}, {"formula": "TiO2", "space_group": "I4_1/amd", "share_of_atoms": 0.333, "formation_energy_eV_per_atom": -3.326, "structure_is_from": "the Materials Project"}], "energy_above_that_mixture_meV_per_atom": -55}, "measured": ["Measured at an unlisted temperature: a = 4.741 Å, b = 8.255 Å, c = 6.755 Å and β = 110.57° (Comptes Rendus Hebdomadaires des Seances de l'Academie des Sciences, Serie C, Sciences Chimiques 286, 705, 1978; COD 1530271). The relaxed volume is 2.7% larger. In the measured cell, the relaxed fractional coordinates put every atom within 0.07 Å of its measured place.", "Measured: volume 13.75 Å³/atom (diffraction)."], "structure": {"cell": {"a": 4.772, "b": 8.333, "c": 6.846, "beta": 110.92}, "sites": [["Ti", "2a", 0, 0, 0], ["Se", "4e", 0.3655, 0.1419, 0.6786], ["O", "4e", 0.1003, 0.053, 0.7526], ["O", "4e", 0.26, 0.1615, 0.1715], ["O", "4e", 0.3342, 0.6538, 0.5931]], "relaxed_in": "r²SCAN", "before_relaxation": {"source": "a measured one from the Crystallography Open Database", "space_group": "P2_1/c", "cell": {"a": 4.741, "b": 8.255, "c": 6.755, "beta": 110.57}, "sites": [["Ti", "2a", 0, 0, 0], ["Se", "4e", 0.3654, 0.1402, 0.6739], ["O", "4e", 0.0989, 0.0451, 0.7505], ["O", "4e", 0.2597, 0.1594, 0.169], ["O", "4e", 0.3429, 0.6541, 0.5957]]}}, "notes_on_the_results": {"notes": ["Through its 6 O, Ti shares corners with 6 Se. Through its 3 O, Se shares corners with 3 Ti.", "The formation energy is relative to ω-Ti (lower in r²SCAN than its usual form), trigonal Se and O₂ molecules.", "The TiO₂ in the mixture lies 14 meV per atom below its usual form, which is in space group P4_2/mnm (COD 9001681).", "The relaxed crystal is itself among the listed phases, one from the Materials Project, and the Materials Project or the COD lists a sample in its space group.", "No moments survive from a start with parallel spins.", "The band gap is indirect, from a point near k = (0, 0, 0.4) to Γ. The least direct gap lies at Γ. Here k is in the reciprocal axes of the conventional cell."]}, "run_times": {"relaxation_and_ground_state": ["r²SCAN single point (18 atoms, 40 k-points, spin-polarised): 24 s on 4 vCPUs (Intel Xeon).", "r²SCAN single point (18 atoms, 168 k-points): 10 s on 16 vCPUs (AMD EPYC).", "r²SCAN relaxation (18 atoms, 40 k-points, 8 steps): 10 s on 16 vCPUs (AMD EPYC).", "r²SCAN single point with band energies, 2 runs (18 atoms, 40 k-points): 5 s (bands at 45 k-points) and 6 s (bands at 109 k-points) on 16 vCPUs (AMD EPYC).", "Together these used 9.9 vCPU-minutes."]}}